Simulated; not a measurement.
{"formula": "Cs3Rb2US6", "space_group": "C2/m", "property": "magnetic ground state among collinear orders", "method": {"name": "r²SCAN+rVV10", "program": "dft", "known_error": "On compounds of Ce, Yb and the actinides in our tests, it told rightly whether a magnet has a net moment or is an antiferromagnet in 29 of 41, and gave moments to 30 of 43 that have no magnetic order. Its competing phases and elements may have used any of our builds. Put on one zero, their energies agreed within 0.13 meV per atom in nine of ten, but about one magnetic run in fifty ended in another state."}, "notes": ["The moments are spins alone, and a site's is that within a sphere whose radius is about 0.4 of its atom's shortest bond.", "A label such as S1 counts that element's sites, in the structure's order.", "The values with spin–orbit coupling rest on a further run, with no atom moved and the spins started along c. All the others leave it out.", "r²SCAN+rVV10 can give a metal moments that are too large, or that the real one lacks, and can choose the wrong order."], "caution": "Some of these results are doubtful; see the notes after them.", "values": {"magnetic_order": "ferromagnetic", "kind_of_order_is_decided_in_this_method": true, "net_moment_μB_per_formula_unit": 1.0, "magnetisation_T": 0.028, "site_moments_μB": {"U": -0.19, "S1": 0.15, "S2": 0.14}, "spin_polarisation_at_fermi_level_percent": -99, "whole_band_gap_of_the_insulating_spin_eV": 1.59, "with_spin_orbit": {"sizes_of_spin_moments_μB": {"U": 0.17}, "net_spin_moment_μB_per_formula_unit": 1.0}, "without_it_on_the_same_k_points": {"sizes_of_spin_moments_μB": {"U": 0.19}, "net_spin_moment_μB_per_formula_unit": 1.0}, "list_of_orders": [{"order": "parallel spins", "energy_meV_per_magnetic_atom": 0}, {"order": "spins opposed in all of the U–U pairs at 7.90 Å and none at 8.00 Å", "energy_meV_per_magnetic_atom": 6.4}, {"order": "spins opposed in 3/4 of the U–U pairs at 7.90 Å and none at 8.00 Å", "energy_meV_per_magnetic_atom": 11.0}, {"order": "spins opposed in half of the U–U pairs at 7.90 Å and none at 8.00 Å", "energy_meV_per_magnetic_atom": 14.5}]}, "structure": {"cell": {"a": 8.011, "b": 13.611, "c": 7.996, "beta": 108.73}, "sites": [["Cs", "2a", 0, 0, 0], ["Cs", "4g", 0, 0.3146, 0], ["Rb", "4h", 0, 0.1631, 0.5], ["U", "2d", 0, 0.5, 0.5], ["S", "4i", 0.3098, 0, 0.7041], ["S", "8j", 0.1964, 0.3665, 0.6918]], "relaxed_in": "r²SCAN+rVV10", "starting_structure": "a calculated one from the Alexandria database"}, "ground_state": {"method": "r²SCAN+rVV10", "program": "dft", "energy_above_hull_meV_per_atom": 68}, "notes_on_the_results": {"notes": ["By their coarse meshes of k-points, the list's energies can be several meV off.", "The polarisation is averaged over about 0.1 eV, and is negative since it favours the minority spin.", "This is the lowest state found from eight collinear starts. The list's distances and energies, per U, are from rougher runs with fewer k-points, on the structure relaxed from parallel spins. With the full k-points, and relaxed only where that promised a gain, the best other state lies 6.3 meV per U higher. The list leaves out further states, from +18.2 up.", "The ground state's Fermi level lies about 0.1 eV below a gap of about 1.2 eV, with 1 hole between them for every 12 atoms. It is a half-metal, with its gap in the majority spin."]}}